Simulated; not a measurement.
{"formula": "ScAlO3", "space_group": "Pnma", "property": "point defect", "of": {"defect": "Sc on Al's site"}, "method": {"name": "HSE06 supercell at one k-point, with the atoms held where r²SCAN left them after a search in PBEsol, and corrected for its size", "program": "VASP 6.6.1, with our DFT code for the band gap and the permittivities, and pydefect 0.10.1 for the correction", "known_error": "This sort of defect wasn't checked systematically, but donors' levels deeper than 0.1 eV were 0.3 eV from measured ones on average, and anion vacancies' 0.5 eV."}, "notes": ["Charges from +2 to −2 were calculated, in a supercell of 80 atoms whose images lie 9.9 Å apart. There, at one mean-value k-point, away from Γ, VASP relaxed 15 defect structures with PBEsol, and then, with r²SCAN, the best at each charge that the defect held. A relaxation stops, often at its first step in the second functional, once it is predicted to gain under 4 meV more in the first or 8 meV in the second, and that gain is counted. One that runs out of steps may have up to 50 meV left. The size correction (after Kumagai and Oba) uses a static permittivity of 16 to 20 by axis.", "An electron that might trap itself beside it wasn't sought.", "The remaining notes are on the crystal's structure and ground state.", "The gap in r²SCAN is typically 20 to 30% too narrow, by our tests."], "caution": "Some of these results are doubtful; see the notes after them.", "values": {"stable_charges": null, "transition_levels": null}, "structure": {"cell": {"a": 5.223, "b": 7.211, "c": 4.929}, "sites": [["Sc", "4c", 0.0695, 0.25, 0.4784], ["Al", "4a", 0, 0, 0], ["O", "4c", 0.4555, 0.25, 0.6208], ["O", "8d", 0.1947, 0.5617, 0.6915]], "relaxed_in": "r²SCAN", "starting_structure": "a measured one from the Crystallography Open Database"}, "ground_state": {"method": "r²SCAN", "program": "our DFT code", "energy_above_hull_meV_per_atom": 15, "magnetic_order": "none"}, "notes_on_the_results": {"notes": ["VASP then ran HSE06 on four of the defect's structures and on the perfect cell, with the atoms held. Those are the states that were stable in r²SCAN or might become so, and the hybrid hasn't tested any other charge. The valence-band top is the perfect cell's highest level, moved by r²SCAN's step from its k-point to the true top, and the gap of 6.6 eV is HSE06's by our DFT code.", "Its levels in HSE06 aren't settled, since the study in r²SCAN, with self-interaction taken out, traps a hole on it, and the hybrid binds it less than that study does, and by under 0.6 eV if at all, on a structure from that study.", "Counting from the valence-band top, the study from r²SCAN's energies, in the same gap, has (+1/0) at 0.56 eV; (0/−1) at 5.90 eV; (−1/−2) at 6.25 eV. That study's energy at a charge of +1 isn't plain r²SCAN's, whose self-interaction tends to spread a carrier. The trapped hole's energy is taken from its orbital, as calculated in the same structure without that carrier. Not all of that study's levels are settled.", "These further numbers aren't settled. By HSE06's own states, at +1, 0, −1 and −2, (+1/0) lies 0.24 eV above the valence-band top, and (0/−1) lies 0.36 eV below the conduction-band bottom."]}, "run_times": {"this_property": ["Our DFT code, r²SCAN single point (20 atoms, 72 k-points): 7 s on 4 vCPUs (AMD EPYC).", "Our DFT code, HSE06 single point with band energies (20 atoms, 36 k-points, bands at 4 k-points): 47 s on 16 vCPUs (AMD EPYC).", "Our DFT code, r²SCAN single point with band energies (20 atoms, 96 k-points, bands at 4 k-points): 13 s on 4 vCPUs (AMD EPYC).", "Our DFT code, r²SCAN DFPT Γ-point phonons, permittivity and Born charges with their ground state (20 atoms, 72 k-points, further k-points of its own for the field's response): 28 s on 16 vCPUs (AMD EPYC).", "pydefect, finite-size charge corrections, 26 runs: 2 to 3 s each on 4 vCPUs, summing to 54 s.", "Its runs, timed or not, include those on the perfect crystal, and the semilocal search for the defect's structures."]}}